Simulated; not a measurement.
{"formula": "RbSnBr2Cl", "space_group": "I4/mcm", "property": "band gap", "method": {"name": "HSE06, without phonons or spin–orbit coupling, but for the values that name the coupling", "program": "dft", "known_error": "In our tests on 31 oxides and halides of Zn, Cd, Ga, In, Ge, Sn or Sb, HSE06's gap was nearly always narrower than the measured one, by 0.55 eV on average."}, "notes": ["The change that spin–orbit coupling makes to the gap is from HSE06 made self-consistent with it.", "If this is a halide perovskite, its gap with the coupling is far too narrow: in our tests by 0.5 eV with germanium, and in static cubic cells by 1.1 to 2.1 with tin and 1.5 with lead."], "values": {"band_gap_eV": 1.43, "gap_type": "direct", "valence_top_at": "Γ", "conduction_bottom_at": "Γ", "least_direct_gap_eV": 1.43, "band_gap_with_spin_orbit_eV": 1.08, "least_direct_gap_with_spin_orbit_eV": 1.08}, "structure": {"cell": {"a": 8, "c": 11.123}, "sites": [["Rb", "4b", 0, 0.5, 0.25], ["Sn", "4c", 0, 0, 0], ["Br", "8h", 0.1866, 0.6866, 0], ["Cl", "4a", 0, 0, 0.25]], "relaxed_in": "r²SCAN+rVV10", "starting_structure": "a calculated one, made by putting other elements into a structure from the Materials Project or the Crystallography Open Database and relaxing it with the learned potential PET-OMat"}, "ground_state": {"method": "r²SCAN+rVV10", "program": "dft", "energy_above_hull_meV_per_atom": 57, "band_gap_eV": 1.12, "band_gap_with_spin_orbit_eV": 0.78, "magnetic_order": "none"}, "run_times": {"this_property": ["HSE06 single point with band energies (10 atoms, 75 k-points, bands at 4 k-points): 13 s on 16 vCPUs (AMD EPYC).", "HSE06 single point (10 atoms, 16 k-points): 10 s on 16 vCPUs (Intel Xeon).", "HSE06+SOC single point (10 atoms, 16 k-points): 20 s on 16 vCPUs (AMD EPYC).", "Together these used 11 vCPU-minutes."]}}